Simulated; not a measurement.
{"formula": "Sr6Pd3Au", "space_group": "P2_1/m", "property": "plasma frequency and Fermi velocity", "method": {"name": "r²SCAN", "program": "The DFT code and BoltzTraP2 26.3.1", "known_error": "In our tests on 28 metals, its plasma frequencies missed the measured ones by 13% in the median and were mostly too high, most of all in the magnets Fe and FeSn, at 1.7 and 2.6 times the measured."}, "notes": ["BoltzTraP2 interpolated the bands from 4784 irreducible k-points. The sums over the Fermi surface are at 300 K, without spin–orbit coupling. The plasma frequency is Drude's, unscreened. All electrons are taken to have one mean free path λ, which isn't calculated. Correlations that make electrons heavier are left out."], "structure": {"cell": {"a": 11.142, "b": 4.305, "c": 15.119, "beta": 110.1}, "sites": [["Sr", "2e", 0.0124, 0.25, 0.1146], ["Sr", "2e", 0.2519, 0.25, 0.8178], ["Sr", "2e", 0.336, 0.25, 0.5961], ["Sr", "2e", 0.3506, 0.25, 0.3282], ["Sr", "2e", 0.6321, 0.25, 0.9135], ["Sr", "2e", 0.9376, 0.25, 0.5926], ["Pd", "2e", 0.1743, 0.25, 0.9898], ["Pd", "2e", 0.5875, 0.25, 0.5242], ["Pd", "2e", 0.8405, 0.25, 0.3495], ["Au", "2e", 0.5706, 0.25, 0.2334]], "relaxed_in": "r²SCAN", "starting_structure": "a calculated one from the Alexandria database"}, "values": {"plasma_frequency_eV": 1.72, "rms_fermi_velocity_1e5_m_per_s": 2.85, "resistivity_times_mean_free_path_1e-16_ohm_m2": 50.5, "lowest_plasma_frequency_eV": 1.5, "highest_plasma_frequency_eV": 1.84, "resistivity_times_mean_free_path_along_best_axis_1e-16_ohm_m2": 44.4, "resistivity_times_mean_free_path_along_worst_axis_1e-16_ohm_m2": 65.5}, "ground_state": {"method": "r²SCAN", "program": "dft", "energy_above_hull_meV_per_atom": 55, "magnetic_order": "none"}, "notes_on_the_results": {"notes": ["The plasma frequency is 1.84 eV along b, 1.81 along a and 1.50 normal to the ab plane, with a root mean square of 1.72. On their own k-mesh, these sums have 0.48 states per eV and atom at the Fermi level.", "The resistivity times λ is 44.4 × 10⁻¹⁶ Ω m² along b, 46.2 at 2° from a and 65.5 at 2° from the normal to the ab plane, with a harmonic mean of 50.5."]}, "run_times": {"this_property": ["r²SCAN single point with band energies, 19 runs (20 atoms, 72 k-points): from 25 s (bands at 40 k-points) to 8.6 min (bands at 320 k-points) on 16 vCPUs, summing to 53 min.", "BoltzTraP2, band interpolation and Boltzmann transport, 5 runs (20 atoms, 9 bands): from 2 s (40 irreducible k-points) to 15 s (1,705 irreducible k-points) on 4 vCPUs (Intel Xeon), summing to 24 s.", "BoltzTraP2, band interpolation and Boltzmann transport (20 atoms, 9 bands, 4,784 irreducible k-points): 49 s on 32 vCPUs (AMD EPYC).", "Together these used 15 vCPU-hours."]}}